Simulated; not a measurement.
{"material": "amorphous Si₆₉Y₃₁ oxynitride with 50% N", "nominal_atomic_percent": {"N": 29.81, "O": 29.81, "Si": 27.87, "Y": 12.52}, "how_its_cells_were_made": "The learned potential PET-MAD-S 1.6 cooled 6 melts of about 104 atoms (starting temperature 3900 to 4300 K) at 86 to 94 K/ps, with its pressure corrected to DFT's, to 45% of their starting temperature, and then to 300 K in a few ps. VASP, in r²SCAN+rVV10 without spin, then relaxed each glass's atoms and volume at 0 K. Springs kept the hot anions from pairing. So fast a quench leaves more disorder than a real glass has, and the composition may really crystallise or unmix.", "cell": "Number 5 of 6. One cell's values scatter about the glass's.", "atoms_in_the_cell": {"N": 31, "O": 31, "Si": 29, "Y": 13}, "structure": {"method": "A learned potential's quench, last relaxed in r²SCAN+rVV10 by our DFT code.", "cubic_cell_side_angstrom": 10.842, "positions_angstrom": {"N": [[3.72, 8.16, 4.01], [7.4, 7.35, 5.08], [2.98, 4.02, 5.94], [4.64, 1.74, 9.56], [2.15, 6.82, 6.0], [7.38, 6.41, 7.64], [4.85, 5.93, 5.16], [1.04, 9.27, 7.56], [6.27, 1.55, 3.71], [10.32, 1.97, 5.69], [6.97, 4.96, 3.5], [0.53, 7.92, 3.4], [7.1, 10.04, 4.03], [2.24, 0.25, 9.68], [1.47, 8.81, 10.53], [9.22, 10.54, 7.19], [3.69, 2.9, 3.52], [8.14, 1.04, 9.59], [6.2, 6.48, 10.07], [9.68, 7.65, 6.74], [6.21, 7.64, 2.94], [4.37, 0.07, 4.43], [8.29, 0.72, 1.59], [10.68, 1.86, 8.32], [10.37, 9.98, 5.1], [4.11, 1.42, 1.57], [3.74, 9.09, 6.64], [2.89, 7.24, 8.64], [6.03, 9.02, 8.7], [3.78, 4.37, 1.13], [10.59, 4.29, 0.02]], "O": [[0.63, 6.36, 9.44], [2.7, 5.86, 3.3], [0.22, 4.28, 7.01], [3.05, 1.62, 7.56], [2.16, 6.42, 0.57], [8.71, 1.09, 4.23], [1.94, 9.86, 4.88], [4.26, 9.31, 1.57], [7.95, 9.28, 10.77], [5.89, 3.49, 6.14], [6.32, 2.74, 0.62], [6.08, 0.09, 0.26], [8.16, 4.99, 1.13], [1.7, 2.76, 1.54], [2.04, 3.02, 9.75], [6.24, 0.58, 6.46], [4.5, 4.92, 7.77], [8.46, 3.04, 7.15], [10.66, 1.76, 0.48], [8.95, 5.24, 5.61], [9.67, 5.95, 3.14], [1.03, 3.92, 4.02], [8.96, 6.38, 9.69], [1.86, 1.66, 4.67], [8.79, 8.38, 2.74], [7.47, 4.17, 9.5], [9.08, 3.4, 2.97], [10.29, 7.02, 0.91], [4.41, 6.8, 1.62], [0.79, 10.66, 2.7], [10.31, 10.23, 9.47]], "Si": [[1.08, 9.88, 9.29], [6.29, 6.32, 4.2], [2.4, 3.2, 4.62], [4.62, 8.12, 2.6], [8.48, 4.9, 2.69], [10.33, 9.16, 6.64], [1.87, 7.28, 10.04], [7.51, 8.43, 3.75], [6.02, 0.23, 4.91], [2.39, 8.1, 7.19], [4.59, 4.47, 6.18], [2.95, 1.71, 9.18], [3.51, 9.52, 4.99], [5.29, 1.54, 0.27], [10.3, 5.91, 10.54], [7.49, 5.78, 9.22], [3.11, 5.79, 1.69], [10.1, 7.42, 2.46], [9.57, 0.67, 8.7], [3.28, 6.63, 4.69], [0.79, 3.0, 0.09], [7.77, 0.05, 0.13], [8.39, 6.62, 6.3], [3.3, 2.98, 1.85], [10.14, 2.92, 7.12], [7.61, 0.58, 3.07], [9.48, 0.5, 5.6], [0.66, 9.51, 3.87], [4.57, 1.45, 3.32]], "Y": [[5.86, 8.53, 0.0], [1.37, 0.78, 6.53], [6.58, 2.73, 8.21], [2.16, 4.94, 7.91], [4.82, 10.62, 7.98], [0.05, 2.02, 3.21], [0.22, 5.73, 5.04], [7.79, 3.29, 4.98], [5.19, 7.12, 7.82], [8.25, 8.6, 8.66], [8.71, 2.87, 0.36], [2.31, 10.36, 1.07], [5.97, 4.98, 0.89]]}}, "density": {"method": "The volume that VASP's r²SCAN+rVV10 gave after the learned potential's quench.", "known_error": "It was 4% from the measured density (root mean square) in 45 oxide glasses and dense films.", "g_per_cm3": 3.78}, "thermal_conductivity": {"method": "Calculated by the harmonic theory of Allen and Feldman, in r²SCAN+rVV10 without spin, by our plane-wave PAW DFT code. That relaxed the cell's atoms again at its volume, to 0.003 eV/Å, and found its force constants by perturbation theory, at 500 eV and Γ. They were interpolated to 4×4×4 wavevectors, with the long-ranged forces of the Born charges. A mode's diffusivity sums its couplings to the others by the heat flux, and we gave that sum's delta function a Gaussian's standard deviation of 1.4 meV, which is four spacings of the lower half of the modes. The modes have Bose–Einstein statistics, and the structure is frozen at every temperature. Anharmonicity, the long free paths of sound waves, any electrons' heat and a film's interfaces are left out.", "known_error": "It usually reads low, and it failed its check on films. For about 55 bulk oxide glasses at room temperature, it gave a median 0.8 of the measured value, and 0.65 to 1.1 for eight in ten. About a quarter of those were measured as diffusivities, which we multiplied by our own heat capacities. For 19 oxide and nitride films the median was 0.8 too, but that range was 0.5 to 1.6, and it predicted the changes between one laboratory's films no better than assuming none. In–Zn and In–Ga–Zn oxides read 0.45 to 0.75, and no oxide of Hf or Zr could be checked. Other temperatures are nearly unchecked, and the cold values can be much lower still, as Si₃N₄'s was at 100 K.", "at_300_k_w_per_m_k": 0.93, "along_x_y_and_z_at_300_k_w_per_m_k": [0.941, 0.926, 0.922], "by_temperature_w_per_m_k": {"100 K": 0.415, "150 K": 0.606, "200 K": 0.747, "250 K": 0.852, "300 K": 0.93, "400 K": 1.03, "500 K": 1.1, "600 K": 1.14}}, "dielectric_response": {"method": "Perturbation theory in r²SCAN+rVV10 by our DFT code, on a shifted 2×2×2 mesh, with the ions' part from the harmonic modes at Γ. One soft mode can dominate that part in a cell.", "known_error": "These weren't themselves checked against measurements. In 356 oxide cells both constants were a median 2% above those of a method in VASP, whose static constant erred by about 25% against measured oxides. That one was 1.6 to 1.8 times too high for five of nine films with much La or Zr, and only 0.4 to 0.6 of the four highest measured constants, those of Nb₂O₅, SrTa₂O₆, LaLuO₃ and a bismuth borate.", "electronic_dielectric_constant": 3.81, "static_dielectric_constant": 11.7, "mean_born_charges_e": {"N": -2.42, "O": -2.12, "Si": 3.2, "Y": 3.68}}, "run_times": ["r²SCAN+rVV10 relaxation, perturbation theory with a field and Allen–Feldman sums in our DFT code (104 atoms): 446 s on 16 vCPUs (AMD EPYC)."]}